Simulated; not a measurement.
{"formula": "Sm3Pt7Sb4", "space_group": "C2/m", "property": "optical response and colour of a metal", "method": {"name": "r²SCAN", "program": "our DFT code", "known_error": "In our tests on 21 metals, its reflectance near 633 nm missed the measured one by 4 percentage points in the median, but by 19 to 28 in copper, TiN and AuAl₂, and in an earlier test by 38 in VN."}, "notes": ["The spectrum is that of independent particles, without local fields or spin–orbit coupling. The free electrons' damping isn't calculated, but taken as 0.1 eV. The transitions between bands are smeared by 0.1 eV, and their lifetimes, which would smooth peaks and dips, are left out.", "A reflectance is a flat surface's at normal incidence, and the colour is that of its mirror reflection in daylight. They and ε are means over polarisations. The film is free-standing and has that mean ε, and the sunlight is AM1.5G. The sphere is far smaller than the wavelength, and a value for a range is a mean over photon energy.", "The 4f electrons of Sm are held in the core, so every transition from or to them is missing.", "The lowest plasmon is taken as the first energy at which ε₁ rises through zero with an ε₂ under 2, or under 5 if that zero is sharp. The strongest peak of energy loss can lie far higher. Over 8 eV ε₁ often grazes zero, so the plasmon can be many eV wide, and another zero could have counted. Its energy hasn't been tested against measurement.", "The remaining notes are on the crystal's structure and ground state.", "Sm is calculated as trivalent, with its 4f electrons held in the core, so their moment and levels are left out. Its PAW file is pslibrary's, regenerated with an added f projector that was set by agreement with VASP.", "The ground state's values with spin–orbit coupling are our DFT code's without it, plus the changes that VASP finds in r²SCAN, since our DFT code can't add it with our PAW files that hold 4f electrons in the core."], "values": {"unscreened_plasma_energy_of_free_electrons_eV": 3.21, "least_unscreened_plasma_energy_over_polarisations_eV": 2.31, "polarisation_of_plasmon_and_onset": "in the direction in which the crystal conducts best", "lowest_plasmon_eV": 13.6, "interband_onset_eV": null, "reflectance_percent": {"450 nm": 50, "550 nm": 48, "633 nm": 49, "650 nm": 49}, "permittivity_at_633_nm": {"ε1": 5.6, "ε2": 19}, "interband_ε2": {"0.5 eV": 44, "0.75 eV": 33, "1 eV": 24, "1.25 eV": 20, "1.5 eV": 20, "2 eV": 19, "3 eV": 17, "5 eV": 9.2}, "colour_CIELAB": {"L*": 75, "a*": 1, "b*": -1, "C*": 2}, "sunlight_absorbed_by_an_opaque_piece_percent": 47, "daylight_through_a_10_nm_film_percent": 24, "width_of_hyperbolic_range_eV": 0.0, "absorption_of_a_small_sphere_in_water_um2_per_um3": {"400 to 700 nm": 13, "700 to 1350 nm": 5.8}, "mean_interband_ε2_from_800_to_2500_nm": 26}, "structure": {"cell": {"a": 16.586, "b": 4.272, "c": 10.471, "beta": 128.99}, "sites": [["Sm", "2a", 0, 0, 0], ["Sm", "4i", 0.3288, 0, 0.3152], ["Pt", "2c", 0, 0, 0.5], ["Pt", "4i", 0.1228, 0, 0.8447], ["Pt", "4i", 0.33, 0, 0.7294], ["Pt", "4i", 0.4832, 0, 0.6735], ["Sb", "4i", 0.1395, 0, 0.409], ["Sb", "4i", 0.3283, 0, 0.9742]], "relaxed_in": "r²SCAN", "starting_structure": "a measured one from the Crystallography Open Database"}, "ground_state": {"method": "r²SCAN", "program": "our DFT code", "energy_above_hull_meV_per_atom": 29, "magnetic_order_without_4f_moments": "none"}, "notes_on_the_results": {"notes": ["The free electrons' plasma energy is 3.21 eV (4.0 along b, 3.0 at 17° from c and 2.3 at 22° from a). The plasmon is given for light polarised in the direction in which the crystal conducts best. That polarisation's ε₁ first rises through zero at 1.17 eV, but with an ε₂ of 21 that is too damped to count as a plasmon. The lowest zero that is sharp, or has little loss, is the plasmon at 13.60 eV.", "For light polarised in the direction in which the crystal conducts best, the ε₂ of the transitions between bands is already over 1 at 0.3 eV, the lowest energy that is looked at, so no onset is given. A clear window, in which it stays under 1 just above the plasmon, is looked for only where the plasmon lies under 5 eV.", "At 633 nm, depending on the polarisation, the reflectance runs from 45 to 52%, a contrast of 7 points.", "The absorption of a small sphere of it in water has no strong, clear peak between 0.5 and 5 eV, but rises to 48 μm² per μm³ by 5 eV. The sphere's plasmon needs ε₁ near −3.5 and a small ε₂.", "From 3.64 eV to 5.73 eV, ε₁ is negative for one polarisation and positive for another, and that is the widest of several such stretches. But to count as hyperbolic it has to be larger in size than ε₂ in both, and no such range is 0.05 eV wide. Within that stretch it comes nearest at 5.16 eV, where ε is −0.87 + 8.1i nearly perpendicular to the ab plane and 1.1 + 9.6i along b."]}, "run_times": {"this_property": ["Our DFT code, r²SCAN single point with independent-particle optics (14 atoms, 240 k-points, 120-point k-mesh for the optics, 244 bands, k·p interpolation between the k-points): 99 s on 16 vCPUs (AMD EPYC)."]}}